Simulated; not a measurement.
{"property": "binding energies and charge levels of a defect pair", "host": "β-Si₃N₄", "formula": "Si3N4", "space_group": "P6_3/m", "defect": "Hf on a site of Si next to Hf on a site of Si", "symbol": "Hf_Si–Hf_Si", "method": "The defects' values and the gaps are calculated by DFT, and not measured. The main ones are the hybrid HSE06's, with PBE0's and r²SCAN's beside them where those were obtained. The program is the DFT code, a plane-wave PAW code, at 420 eV, with one mean-value k-point in each supercell. In every functional the cell is held at r²SCAN's lattice, and the host's sites and the distances between them are r²SCAN's. At each charge r²SCAN relaxed many starts in the small cell (sites, bonds made or broken, spins and random moves), and the best of those in the main cell. HSE06 then relaxed the best few at the charges that might be stable, with further starts where a carrier might settle on one atom. PBE0, whose gap is wider, relaxed HSE06's lowest states again. Charged cells have Kumagai and Oba's correction (Phys. Rev. B 89, 195205), by our own code, with the static permittivity. Band edges are the perfect crystal's in the same functional, a hybrid's from a coarse mesh plus r²SCAN's change to a fine one, and they aren't shifted to the measured gap. As a check of the size, r²SCAN's lowest structures were relaxed again in the large cell. There is no spin–orbit coupling, dispersion term or vibrational energy. Each run's spin is collinear and fixed. Open shells with no net spin were tried only on dangling bonds in a covalent crystal, or where some moments had turned over by themselves. Holes on separate anions were mostly tried only with parallel spins, so their net spin is undecided.", "known_error": "Against 60 measured levels of pairs, most of them in Si and none a deep one in an oxide, this method's HSE06 missed by 0.09 eV on average and by at most 0.42, so close levels or spins may be in the wrong order, and 14 of the 60 came out metastable or at or beyond a band's edge. Against 18 measured binding energies HSE06 missed by 0.21 eV on average and by at most 0.74, nearly always binding too strongly. Other functionals' values weren't checked against measurements. Levels in wide-gap oxides and nitrides are probably less sure, since they move with the share of exact exchange. The large cell moved about 95% of r²SCAN's levels and bindings by 0.09 eV or less, though it tends to move a layered host's further. Searching 61 defects again, with three times the random moves, found a lower state in HSE06 for 5 of them, by 0.2 to 0.5 eV, and at 7 of 183 stable charges.", "definitions": "The two parts are nearest neighbours of their kinds of site, and an interstitial lies beside its partner or on an atom beside it. A binding energy is the separate parts' energy less the pair's, so it's positive where they attract. At a fixed charge the parts share it in the cheapest way that their counted states allow, which may leave a hole (h⁺) or an electron (e⁻) to the crystal. At a given Fermi level each has its own stable charge, and electrons come and go at that level. A neutral defect is the lowest of its neutral state and its charged ones with their carriers given to the crystal, at the band's edge or self-trapped. Each charge has the lowest sites, shape and spin that were found for it, so a level may join states on unlike sites. Levels are thermodynamic. Stable charges, structures and unlabelled values are HSE06's. A level at or just beyond an edge is of a localised state, and may lie inside the real gap, above all where HSE06's is too narrow. Another functional's values are for the same charges, from its own valence band, and may lie outside its own gap. They're left out where no such state was obtained in it, or its lowest isn't counted. A state isn't counted if a carrier has over 30% of its weight spread on the far half of the atoms, so shallow, hydrogen-like levels are missing, and such a donor or acceptor shows as charged across the gap. Nor is one in which the host breaks down at an extreme charge, by joining its anions with more holes than the parts bring or by further atoms leaving their sites, though most that have a milder charge's shape do count, as do most pairs with v_O at +2. Such states weren't searched in full. A state's energy is its cell's less the perfect cell's, with its electrons exchanged at the valence band's top and no reservoir for its atoms. Its nearest atoms are in Å from its middle. An atom's moment is the spin in its share of the cell, which can be a neighbour's dangling bond's. A small v is a vacancy.", "notes_with_values_in_HSE06_unless_they_name_another_method": ["Some of these results are doubtful; see the notes after them."], "band_gap_eV": {"HSE06": 5.78, "PBE0": 6.54, "r2SCAN": 4.99}, "binding_energies": {"at_fixed_charge": [{"reaction": "Hf_Si(0) + Hf_Si(0) → Hf_Si–Hf_Si(0)", "binding_eV": {"HSE06": 0.0, "PBE0": 0.0, "r2SCAN": 0.01, "r2SCAN_in_the_large_cell": -0.01}}, {"reaction": "Hf_Si(-1) + Hf_Si(0) → Hf_Si–Hf_Si(-1)", "binding_eV": {"HSE06": 0.6, "PBE0": 0.6, "r2SCAN": 0.57, "r2SCAN_in_the_large_cell": 0.55}}, {"reaction": "Hf_Si(-1) + Hf_Si(-1) → Hf_Si–Hf_Si(-2)", "binding_eV": {"HSE06": 0.52, "PBE0": 0.53, "r2SCAN": 0.41, "r2SCAN_in_the_large_cell": 0.42}}, {"reaction": "Hf_Si(-2) + Hf_Si(-1) → Hf_Si–Hf_Si(-3)", "binding_eV": {"HSE06": -0.04, "PBE0": -0.04, "r2SCAN": -0.07, "r2SCAN_in_the_large_cell": -0.07}}], "by_fermi_level_in_HSE06": [{"fermi_level": "the valence band's top", "reaction": "Hf_Si(0) + Hf_Si(0) → Hf_Si–Hf_Si(0)", "binding_eV": {"HSE06": 0.0}}, {"fermi_level": "mid-gap", "reaction": "Hf_Si(0) + Hf_Si(0) → Hf_Si–Hf_Si(0)", "binding_eV": {"HSE06": 0.0}}, {"fermi_level": "the conduction band's bottom", "reaction": "Hf_Si(-2) + Hf_Si(-2) → Hf_Si–Hf_Si(-3) + e⁻", "binding_eV": {"HSE06": -0.76}}], "between_neutral_defects_in_HSE06": {"binding_eV": {"HSE06": 0.0}, "with_their_carriers_in_the_crystal": []}, "further_apart_in_r2SCAN": {"charge": 0, "about": "Some pairings beyond nearest neighbours, on the nearest pair's kinds of site, each relaxed once at its spin, with no search. A negative energy means that it's bound more strongly.", "pairings": [{"sites_apart_Å": 3.89, "energy_above_the_nearest_pair_eV": {"r2SCAN": -0.29}}]}}, "stable_charges_in_HSE06": [0, -1, -2, -3], "charge_transition_levels": [{"transition": "(0/-1)", "above_valence_band_eV": {"HSE06": 4.13, "PBE0": 4.52, "r2SCAN": 3.52, "r2SCAN_in_the_large_cell": 3.54}, "below_conduction_band_in_HSE06_eV": 1.64}, {"transition": "(-1/-2)", "above_valence_band_eV": {"HSE06": 4.81, "PBE0": 5.2, "r2SCAN": 4.25, "r2SCAN_in_the_large_cell": 4.23}, "below_conduction_band_in_HSE06_eV": 0.96}, {"transition": "(-2/-3)", "above_valence_band_eV": {"HSE06": 5.62, "PBE0": 6.01, "r2SCAN": 4.94, "r2SCAN_in_the_large_cell": 4.96}, "below_conduction_band_in_HSE06_eV": 0.16}], "parts_alone": {"Hf_Si": {"stable_charges_in_HSE06": [0, -1, -2], "charge_transition_levels": [{"transition": "(0/-1)", "above_valence_band_eV": {"HSE06": 4.73, "PBE0": 5.12, "r2SCAN": 4.09, "r2SCAN_in_the_large_cell": 4.1}, "below_conduction_band_in_HSE06_eV": 1.04}, {"transition": "(-1/-2)", "above_valence_band_eV": {"HSE06": 5.06, "PBE0": 5.44, "r2SCAN": 4.46, "r2SCAN_in_the_large_cell": 4.47}, "below_conduction_band_in_HSE06_eV": 0.72}]}}, "states": [{"method": "HSE06", "charge": 1, "stable_for_fermi_levels_eV": null, "net_spin_μB": 1, "structure": "One Hf lies 0.36 Å from a 4-fold site of Si, with 5 N at 1.98 to 2.61 Å. One Hf lies on a 4-fold site of Si, with 5 N at 1.96 to 2.88 Å. Those two atoms are 3.28 Å apart. Its largest moments, in μB, are 0.54 on N.", "energy_eV": {"HSE06": -30169.25}, "of_which_Kumagai_Oba_correction_eV": 0.571}, {"method": "HSE06", "charge": 0, "stable_for_fermi_levels_eV": [0.0, 4.13], "net_spin_μB": 0, "structure": "One Hf lies 0.33 Å from a 4-fold site of Si, with 5 N at 1.97 to 2.65 Å. One Hf lies on a 4-fold site of Si, with 5 N at 1.98 to 2.87 Å. Those two atoms are 3.27 Å apart.", "energy_eV": {"HSE06": -30169.423}, "of_which_Kumagai_Oba_correction_eV": 0, "nearest_atoms": ["Hf 1.15 0.88 0.76", "Hf -1.15 -0.88 -0.76", "N -0.41 -0.31 0.98", "N 0.95 1.81 2.50", "N 2.52 -0.55 0.69", "N -1.55 -2.82 -0.73", "N -2.99 -0.10 -0.75", "N -0.33 -0.31 -2.49", "N 0.86 1.74 -1.03"], "next_state_found": {"method": "HSE06", "higher_by_eV": {"HSE06": 0.29}, "net_spin_μB": 0, "structure": "One Hf lies on a 4-fold site of Si, with 4 N at 1.95 to 2.01 Å. One Hf lies on a 4-fold site of Si, with 4 N at 1.96 to 1.98 Å. Those two atoms are 3.23 Å apart."}}, {"method": "HSE06", "charge": -1, "stable_for_fermi_levels_eV": [4.13, 4.81], "net_spin_μB": 1, "structure": "One Hf lies on a 4-fold site of Si, with 5 N at 1.97 to 2.75 Å. One Hf lies on a 4-fold site of Si, with 5 N at 1.98 to 2.79 Å. Those two atoms are 3.04 Å apart. Its largest moments, in μB, are 0.31 on Hf and 0.24 on Hf.", "energy_eV": {"HSE06": -30165.288}, "of_which_Kumagai_Oba_correction_eV": -0.178, "nearest_atoms": ["Hf 1.06 0.84 -0.70", "Hf -1.06 -0.84 0.70", "N -0.50 -0.28 -1.12", "N 2.50 -0.53 -0.77", "N 0.90 1.86 1.04", "N -0.38 -0.27 2.51", "N -1.57 -2.80 0.68", "N 0.89 1.80 -2.49", "N -2.97 -0.07 0.69"]}, {"method": "HSE06", "charge": -2, "stable_for_fermi_levels_eV": [4.81, 5.62], "net_spin_μB": 0, "structure": "One Hf lies 0.32 Å from a 4-fold site of Si, with 5 N at 1.99 to 2.75 Å. One Hf lies 0.30 Å from a 4-fold site of Si, with 5 N at 1.99 to 2.90 Å. Those two atoms are 3.01 Å apart. Of the host's other atoms, these have drawn together: Si–N from 3.11 to 2.07 Å.", "energy_eV": {"HSE06": -30160.473}, "of_which_Kumagai_Oba_correction_eV": 0.024, "nearest_atoms": ["Hf 1.07 0.81 -0.68", "Hf -1.07 -0.81 0.68", "N -0.45 -0.39 -1.16", "N 2.48 -0.59 -0.86", "N -0.33 -0.48 2.52", "N -2.99 -0.13 0.64", "N -1.57 -2.81 0.62", "N 0.87 1.72 -2.54", "N 1.53 2.00 0.97"], "next_state_found": {"method": "HSE06", "higher_by_eV": {"HSE06": 0.04}, "net_spin_μB": 0, "structure": "One Hf lies 0.30 Å from a 4-fold site of Si, with 5 N at 1.99 to 2.80 Å. One Hf lies 0.30 Å from a 4-fold site of Si, with 5 N at 1.99 to 2.85 Å. Those two atoms are 2.98 Å apart."}}, {"method": "HSE06", "charge": -3, "stable_for_fermi_levels_eV": [5.62, 5.78], "net_spin_μB": 1, "structure": "One Hf lies 0.37 Å from a 4-fold site of Si, with 5 N at 2.02 to 2.81 Å. One Hf lies 0.37 Å from a 4-fold site of Si, with 5 N at 1.99 to 2.88 Å. Those two atoms are 2.93 Å apart. Of the host's other atoms, these have drawn together: N–Si from 3.11 to 1.94 Å. Its largest moments, in μB, are 0.24 on Hf and 0.21 on Hf.", "energy_eV": {"HSE06": -30154.856}, "of_which_Kumagai_Oba_correction_eV": 0.667, "nearest_atoms": ["Hf 1.00 0.83 0.67", "Hf -1.00 -0.83 -0.67", "N -0.38 -0.54 1.20", "N -0.25 -0.66 -2.53", "N 2.45 -0.61 0.82", "N -3.00 -0.25 -0.62", "N 0.86 1.65 2.58", "N 1.64 1.95 -0.98", "N -1.57 -2.86 -0.61"], "next_state_found": {"method": "HSE06", "higher_by_eV": {"HSE06": 0.31}, "net_spin_μB": 1, "structure": "One Hf lies 0.36 Å from a 4-fold site of Si, with 5 N at 2.02 to 2.72 Å. One Hf lies 0.34 Å from a 4-fold site of Si, with 5 N at 1.98 to 2.75 Å. Those two atoms are 3.08 Å apart. Its largest moments, in μB, are 0.37 on Hf and 0.19 on Hf."}}, {"method": "HSE06", "charge": -4, "stable_for_fermi_levels_eV": null, "net_spin_μB": 0, "structure": "One Hf lies 0.33 Å from a 4-fold site of Si, with 5 N at 1.99 to 2.78 Å. One Hf lies 0.33 Å from a 4-fold site of Si, with 4 N at 1.95 to 2.09 Å. Those two atoms are 3.17 Å apart.", "energy_eV": {"HSE06": -30148.346}, "of_which_Kumagai_Oba_correction_eV": 1.457}], "search": {"charges_tried": [-4, -3, -2, -1, 0, 1, 2], "r2SCAN_relaxations_in_the_small_cell": 339, "r2SCAN_relaxations_in_the_main_cell": 31, "HSE06_relaxations": 15}, "host_crystal": {"lattice": "relaxed in r²SCAN", "primitive_cell_Å": ["0.0000 0.0000 -2.9056", "3.8027 -6.5865 0.0000", "-7.6055 0.0000 0.0000"], "atoms_Å": ["Si -4.0126 -3.9121 -2.1792", "Si 0.2099 -2.6744 -0.7264", "Si 1.3817 -5.4311 -0.7264", "Si -5.1844 -1.1554 -2.1792", "Si -2.2112 -1.5190 -2.1792", "Si -1.5916 -5.0676 -0.7264", "N -3.8027 -2.1955 -2.1792", "N 0.0000 -4.3910 -0.7264", "N -2.4278 -4.6168 -2.1792", "N -1.3750 -1.9697 -0.7264", "N -4.8211 -4.4109 -0.7264", "N 1.0184 -2.1756 -2.1792", "N 1.4094 -6.3806 -2.1792", "N -5.2121 -0.2059 -0.7264"], "static_permittivity_in_r2SCAN_xx_yy_zz": [7.7, 7.7, 7.7], "supercells": {"small": {"atoms": 84, "nearest_image_Å": 9.6}, "main": {"atoms": 168, "nearest_image_Å": 13.2, "matrix": [[0, 2, 1], [0, 1, -1], [-4, -1, 0]], "k_point": [0.105, -0.188, -0.292]}, "large": {"atoms": 336, "nearest_image_Å": 16.3}}}, "notes_on_the_results": {"notes_with_values_in_HSE06_unless_they_name_another_method": ["Hf_Si–Hf_Si(-3) has more electrons than such parts usually hold, near the conduction band, so some may be the host's own.", "Hf_Si(-2) has more electrons than such parts usually hold, near the conduction band, so some may be the host's own.", "Hf_Si(-5) has a state in which atoms of the host have left their sites to take the further electrons, which isn't counted. It would lie under the more positive charges for a Fermi level above 5.63 eV.", "Hf_Si(-4) has a state in which atoms of the host have left their sites to take the further electrons, which isn't counted. It would lie under the more positive charges for a Fermi level above 5.66 eV."]}, "run_times": ["search of many r²SCAN relaxations, four at a time, in the small cell, 8 runs (84 atoms): 663 to 1,393 s each on 16 vCPUs (AMD EPYC).", "r²SCAN relaxation, in the main cell, 33 runs: 37 to 152 s each on 8 vCPUs (AMD EPYC, Intel Xeon).", "HSE06 band edges, in the primitive cell (14 atoms): 13 s on 32 vCPUs (AMD EPYC).", "r²SCAN band edges, in the primitive cell, 2 runs (14 atoms): 4 to 16 s each on 32 vCPUs (AMD EPYC).", "HSE06 relaxation, in the main cell, 16 runs: 5 to 13 s each on one H100.", "r²SCAN relaxation, in the large cell: 35 s on 32 vCPUs (AMD EPYC).", "r²SCAN relaxation, in the large cell, 4 runs: 5 to 8 s each on one H100.", "PBE0 relaxation, in the main cell, 6 runs: 5 to 11 s each on one H100.", "PBE0 band edges, in the primitive cell (14 atoms): 11 s on 32 vCPUs (AMD EPYC)."]}